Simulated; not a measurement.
{"formula": "Cs2K2HgAs2", "space_group": "R-3m", "property": "electric field gradients and quadrupole couplings", "method": {"name": "r²SCAN+rVV10", "program": "dft", "known_error": "These runs use's own PAW data, which differ from the ground state's."}, "notes": ["The gradients are for atoms at rest. Vzz is the tensor's principal value of largest size. A coupling is the size of eQVzz/h, for the isotope's tabulated quadrupole moment Q (Stone, IAEA, INDC(NDS)-0833, 2021).", "Spin–orbit coupling is left out, which can move the gradients at and beside Hg. In our tests it moved some heavy elements' by next to nothing, and Bi's in Bi₂Se₃ by over half.", "We haven't compared a gradient at Hg with measurement, so the known error doesn't cover it.", "The remaining notes are on the crystal's structure and ground state.", "Without spin–orbit coupling, a narrow gap in r²SCAN+rVV10 of a compound of Sb, Te, Hg or Tl can be too wide as well as too narrow."], "structure": {"cell": {"a": 5.83, "c": 29.965}, "sites": [["Cs", "6c", 0, 0, 0.2045], ["K", "6c", 0, 0, 0.3821], ["Hg", "3a", 0, 0, 0], ["As", "6c", 0, 0, 0.0827]], "relaxed_in": "r²SCAN+rVV10", "starting_structure": "a calculated one from the Open Quantum Materials Database"}, "values": {"sites": {"Cs": {"Vzz_1e21_V_per_m2": 0.02, "asymmetry": 0.0, "isotope": "133Cs", "quadrupole_coupling_size_MHz": 0.0017, "highest_NQR_line_MHz": 0.0004}, "K": {"Vzz_1e21_V_per_m2": 2.87, "asymmetry": 0.0, "isotope": "39K", "quadrupole_coupling_size_MHz": 4.18, "highest_NQR_line_MHz": 2.09}, "Hg": {"Vzz_1e21_V_per_m2": -68.7, "asymmetry": 0.0, "Vzz_axis": "along c (towards a neighbouring As)", "isotope": "201Hg", "quadrupole_coupling_size_MHz": 643, "highest_NQR_line_MHz": 322}, "As": {"Vzz_1e21_V_per_m2": 14.0, "asymmetry": 0.0, "isotope": "75As", "quadrupole_coupling_size_MHz": 106, "highest_NQR_line_MHz": 52.8}}}, "ground_state": {"method": "r²SCAN+rVV10", "program": "dft", "energy_above_hull_meV_per_atom": 12, "magnetic_order": "none"}, "run_times": {"this_property": ["r²SCAN+rVV10 single point with electric field gradients (7 atoms, 196 k-points): 39 s on 4 vCPUs (Intel Xeon)."]}}